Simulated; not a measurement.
{"formula": "Y3Ni3In", "space_group": "Cmcm", "property": "relaxed structure and formation energy", "method": {"name": "r²SCAN", "program": "dft", "known_error": "On alloys and other crystals with few anions or none in our tests, it missed measured formation enthalpies by 0.05 eV per atom and volumes by 1.5% on average. Its competing phases and elements may have used any of our builds. Put on one zero, their energies agreed within 0.13 meV per atom in nine of ten, but about one magnetic run in fifty ended in another state."}, "notes": ["The hull is built from a list of measured and predicted phases of these elements, in the same method. Most of those were relaxed by a learned potential and then loosely by DFT, which in a few left the potential's cell as it was.", "In our tests the cohesive energies of 22 transition metals missed by 0.4 eV per atom on average, and a compound carries its elements' errors in proportion.", "The states at the Fermi level are averaged over about 0.1 eV.", "A label such as Y1 counts that element's sites, in the structure's order.", "The formation energy is relative to hcp Y (ferromagnetic in r²SCAN, unlike the real metal; the moments lower that metal by about 40 meV per Y atom), ferromagnetic fcc Ni and tetragonal In.", "Our list of phases has no other structure of this formula, so none was compared."], "structure": {"cell": {"a": 4.265, "b": 9.876, "c": 13.306}, "sites": [["Y", "4c", 0, 0.016, 0.25], ["Y", "8f", 0, 0.2994, 0.1041], ["Ni", "4c", 0, 0.7234, 0.25], ["Ni", "8f", 0, 0.4047, 0.6007], ["In", "4a", 0, 0, 0]], "relaxed_in": "r²SCAN", "before_relaxation": {"source": "a guess, made by putting other elements into a structure that a learned potential had relaxed, and scaling its cell", "space_group": "Cmcm", "cell": {"a": 4.133, "b": 10.286, "c": 13.399}, "sites": [["Y", "4c", 0, 0.0055, 0.25], ["Y", "8f", 0, 0.2885, 0.1043], ["Ni", "4c", 0, 0.7087, 0.25], ["Ni", "8f", 0, 0.4242, 0.5908], ["In", "4a", 0, 0, 0]]}}, "values": {"formation_energy_eV_per_atom": -0.437, "energy_above_hull_meV_per_atom": 53, "cohesive_energy_eV_per_atom": 4.54, "band_gap_eV": 0.0, "states_at_fermi_level_per_eV_per_atom": 0.74, "unenhanced_sommerfeld_coefficient_mJ_per_K2_per_mol_of_atoms": 1.75, "density_g_per_cm3": 6.61, "volume_Å3_per_atom": 20.02, "magnetic_order": "none", "dimensions_of_bonding": 3, "is_polar": false, "nearest_neighbours_Å": {"Ni–Ni": 2.36, "Ni–In": 2.69, "Y–Ni": 2.89}, "neighbours": {"Y1": "7 Ni (1 at 2.89, 2 at 2.96 and 4 at 3.02 Å), 2 In at 3.33 Å and 6 Y (2 at 3.41 and 4 at 3.59 Å)", "Y2": "6 Ni (2 at 2.92, 2 at 2.94 and 2 at 2.98 Å), 3 In (2 at 3.22 and 1 at 3.27 Å) and 5 Y (1 at 3.41, 2 at 3.59 and 2 at 3.63 Å)", "Ni1": "2 Ni at 2.36 Å (115° apart) and 7 Y (1 at 2.89, 2 at 2.96 and 4 at 2.98 Å)", "Ni2": "1 Ni at 2.36 Å, 2 In at 2.69 Å and 6 Y (2 at 2.92, 2 at 2.94 and 2 at 3.02 Å)", "In": "4 Ni at 2.69 Å and 8 Y (4 at 3.22, 2 at 3.27 and 2 at 3.33 Å)"}, "lowest_mixture_of_other_formulas": [{"formula": "Y2Ni2In", "space_group": "Cmmm", "share_of_atoms": 0.714, "formation_energy_eV_per_atom": -0.537, "structure_is_from": "the Materials Project"}, {"formula": "YNi", "space_group": "Pnma", "share_of_atoms": 0.286, "formation_energy_eV_per_atom": -0.374, "structure_is_from": "the Materials Project"}], "energy_above_that_mixture_meV_per_atom": 53}, "notes_on_the_results": {"notes": ["DFT reaches this structure both by itself and after a learned potential has taken the relaxation's first steps. No distortion of lower symmetry was looked for, except any that an order of spins or orbitals brings, so the crystal may be unstable against one.", "No lower state came from starting with parallel or opposed spins."]}, "run_times": {"relaxation_and_ground_state": ["The learned potential PET-OMat, first guess at the structure, which DFT may not use (14 atoms): 10 s on 4 vCPUs (AMD EPYC).", "r²SCAN single point, 9 runs (14 atoms): from 24 s (120 k-points, light settings) to 1.7 min (120 k-points, spin-polarised, light settings) on 4 vCPUs (Intel Xeon), summing to 9.1 min.", "r²SCAN single point, 3 runs: from 19 s (14 atoms, 324 k-points) to 44 s (28 atoms, 60 k-points, spin-polarised, light settings) on 16 vCPUs (Intel Xeon), summing to 95 s.", "r²SCAN relaxation (14 atoms, 180 k-points, 6 steps): 11 s on 16 vCPUs (AMD EPYC).", "r²SCAN relaxation (14 atoms, 54 k-points, 5 steps): 39 s on 4 vCPUs (Intel Xeon).", "r²SCAN single point with band energies (14 atoms, 160 k-points, bands at 147 k-points): 23 s on 16 vCPUs (Intel Xeon).", "Together these used 74 vCPU-minutes."]}}